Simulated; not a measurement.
{"formula": "Yb(NH2)2", "space_group": "I4_1/amd", "property": "lattice thermal conductivity", "of": {"temperature_K": 300}, "method": {"name": "the phonons' Boltzmann equation by relaxation times, with three-phonon and isotope scattering but none by electrons or spins, and wave-like tunnelling between branches, on forces from r²SCAN", "program": "The DFT code and phono3py 4.13, with our own scripts for the force constants", "known_error": "In our tests near 300 K, some in PBEsol, crystals that were too anharmonic for this method or had imaginary modes came out at 0.3 to 4 times the measured value."}, "notes": ["Hydrogen's zero-point motion is large, and its effect on the force constants is left out.", "The supercells' electrons are smeared by 0.2 eV, which weakens any anomaly that comes from the Fermi surface.", "Wavevectors q are in the reciprocal axes of the conventional cell.", "The values leave out spin–orbit coupling.", "The remaining notes are on the crystal's structure and ground state.", "r²SCAN binds trivalent Yb too weakly, by about 0.6 eV for each Yb atom beyond its usual error, and divalent YbCl₂ by 0.4, in our tests against measurement."], "caution": "Some of these results are doubtful; see the notes after them.", "values": {"conductivity_W_per_m_K": null}, "structure": {"origin_choice": 2, "cell": {"a": 5.083, "c": 10.605}, "sites": [["Yb", "4a", 0, 0.75, 0.125], ["N", "8e", 0, 0.25, 0.1059], ["H", "16h", 0, 0.0908, 0.5845]], "relaxed_in": "r²SCAN", "starting_structure": "a measured one from the Crystallography Open Database"}, "ground_state": {"method": "r²SCAN", "program": "dft", "energy_above_hull_meV_per_atom": 15, "magnetic_order": "ferromagnetic", "kind_of_order_is_decided_in_this_method": false}, "notes_on_the_results": {"notes": ["The conductivity isn't settled, since the fitted force constants give imaginary phonons, among them one of 65i cm⁻¹ at q = (1/2, 1/2, 0) (in the Brillouin zone of I4_1/amd), moving the atoms mostly perpendicular to c, with 55% of its kinetic energy on N and 44% on H. That may be the fit's error or a real instability.", "With the imaginary modes simply left out, phono3py gives 1.7 W/(m K) at 300 K, as a mean over directions, with principal values from 1.1 to 1.9. That is by relaxation times and tunnelling, and without four-phonon scattering. It may be far off, and counts as no value. In our test in DFT, five real crystals with modes of up to 110i cm⁻¹ came out at 0.3 to 1.9 times their measured conductivities.", "The forces are those of the ferromagnetic state that was calculated, at 0 K. Heat that the spins carry is left out, and so is their scattering of phonons. That scattering would lower the lattice's part, above all where the spins are disordered. In r²SCAN the crystal has no gap, or one of under 0.1 eV. Heat that electrons carry, which is most of a good metal's, is left out, and so is their scattering of phonons. In our test, InAs, InSb and black phosphorus, whose calculated gaps are under 0.1 eV, came within 13% of their measured conductivities. Cu, TiC and θ-TaN came within 15% of the lattice's part in published calculations that have that scattering, but W was 4 times as high. Al was about 2 to 3.5 times as high as published even without it. TiN, HfN, TaC and NbC, which were checked for their high values, were 4 to 9 times as high as published lattice parts.", "Its stability wasn't tested further by a spectrum from frozen waves.", "The remaining notes are on the crystal's structure and ground state.", "The magnetic order is undecided, since no order with opposed spins was tried. DFT often gives a metal weak moments that the real one lacks, so this one's may not be real.", "r²SCAN puts ytterbium's filled 4f states too high, which often closes a gap, and then makes its magnetic order unreliable. In that functional the crystal's electrons nearly fill whole bands, so the real one may well be a semiconductor.", "Spin–orbit coupling takes the ground state's density of states at the Fermi level from 0.40 to 0.63 per eV per atom. So large a change may come from a sharp peak, and is then unreliable.", "Its moment on Yb probably comes from its 4f states lying too high, since divalent Yb has none."]}, "run_times": {"this_property": ["Drawing of randomly displaced supercells: 1 s on 4 vCPUs (AMD EPYC).", "r²SCAN single point, 76 runs (spin-polarised): from 23 s (42 atoms, 48 k-points) to 2.5 min (70 atoms, 72 k-points) on 16 vCPUs, summing to 67 min.", "phono3py, harmonic phonons, after a fit of force constants to given forces (14 atoms, 486 q-points): 42 s on 16 vCPUs (AMD EPYC).", "phono3py, phonon Boltzmann transport by relaxation times with three-phonon scattering, after a fit of force constants to given forces (14 atoms, 486 q-points): 73 s on 16 vCPUs (AMD EPYC).", "Together these used 18 vCPU-hours."]}}